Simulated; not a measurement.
{"formula": "Ga2SnTe", "space_group": "I-42d", "property": "Seebeck coefficient against doping and temperature", "of": {"carriers": "holes"}, "method": {"name": "Boltzmann equation at a constant relaxation time, on r²SCAN's bands with spin–orbit coupling and without rVV10", "program": "The DFT code and BoltzTraP2 26.3.1", "known_error": "In our tests on 18 doped crystals with gaps under 1 eV in r²SCAN, it missed 76 measured coefficients by 24 μV/K in the median, and nine in ten by under 100."}, "notes": ["BoltzTraP2 interpolated the bands from 148 k-points that symmetry leaves distinct, and misses further points near the edges by about 4 meV.", "The undoped values hang on the gap, and the coefficient above all on the assumption that electrons and holes have the same relaxation time. At 300 K they hold only for a perfect crystal, since a real one's defects can outnumber so few carriers.", "Each mass is that of one parabolic band with as many holes and the same conductivity or Seebeck coefficient. Those are of the holes alone, and count the undoped crystal's own among them.", "The values without an axis are for grains of all orientations side by side.", "While one sign of carrier conducts, the coefficient depends on how the relaxation time changes with energy, and not on its length. The second set of values has scattering in proportion to the density of states, which in doped crystals missed measurements by more, nearly always falling short, and sometimes had the wrong sign.", "Doping only moves the Fermi level in the static crystal's bands, which is crude at 10²¹ per cm³. Phonon drag and polarons are left out, and whether the crystal can be so doped or so heated isn't calculated.", "The remaining notes are on the crystal's structure and ground state.", "The ground state's two gaps alone don't show whether spin–orbit coupling has inverted the bands.", "With spin–orbit coupling a gap in r²SCAN+rVV10 is usually too narrow, unless the bands are inverted, so it needn't be nearer the real one than the gap without."], "caution": "Some of these results are doubtful; see the notes after them.", "values": {"net_doping_per_cm3": [1e+18, 1e+19, 1e+20, 1e+21], "seebeck_coefficient_microvolt_per_K": {"300 K": [407, 221, 80, 34], "600 K": [55, 308, 154, 66], "900 K": [-136, 195, 211, 93]}, "seebeck_coefficient_with_scattering_by_density_of_states_microvolt_per_K": {"300 K": [140, 160, 38, 9], "600 K": [-214, -135, 75, 17], "900 K": [-123, -185, 21, 26]}, "seebeck_coefficient_by_axis_microvolt_per_K": {"a": {"300 K": [407, 220, 80, 35], "600 K": [58, 308, 153, 67], "900 K": [-134, 196, 212, 94]}, "c": {"300 K": [407, 222, 82, 32], "600 K": [50, 309, 154, 64], "900 K": [-139, 192, 210, 93]}}, "conductivity_over_relaxation_time_1e18_per_ohm_m_s": {"300 K": [0.076, 0.75, 6.7, 51], "600 K": [0.17, 0.69, 6.3, 50], "900 K": [0.82, 0.88, 6.0, 48]}, "conductivity_over_relaxation_time_by_axis_1e18_per_ohm_m_s": {"a": {"300 K": [0.076, 0.74, 6.5, 51], "600 K": [0.17, 0.68, 6.2, 50], "900 K": [0.8, 0.86, 5.9, 48]}, "c": {"300 K": [0.078, 0.76, 6.9, 51], "600 K": [0.18, 0.71, 6.5, 50], "900 K": [0.85, 0.91, 6.1, 49]}}, "undoped_seebeck_coefficient_microvolt_per_K": {"300 K": -291, "600 K": -170, "900 K": -175}, "undoped_seebeck_coefficient_with_scattering_by_density_of_states_microvolt_per_K": {"300 K": -312, "600 K": -147, "900 K": -112}, "undoped_seebeck_coefficient_by_axis_microvolt_per_K": {"a": {"300 K": -289, "600 K": -169, "900 K": -174}, "c": {"300 K": -294, "600 K": -172, "900 K": -177}}, "undoped_conductivity_over_relaxation_time_1e18_per_ohm_m_s": {"300 K": 0.015, "600 K": 0.25, "900 K": 0.88}, "undoped_conductivity_over_relaxation_time_by_axis_1e18_per_ohm_m_s": {"a": {"300 K": 0.014, "600 K": 0.24, "900 K": 0.86}, "c": {"300 K": 0.015, "600 K": 0.26, "900 K": 0.93}}, "undoped_carriers_of_each_sign_per_cm3": {"300 K": 1.4e+16, "600 K": 4.1e+17, "900 K": 2.8e+18}, "fermi_level_below_the_valence_band_top_eV": {"300 K": [-0.05, 0.01, 0.14, 0.43], "600 K": [-0.16, -0.05, 0.11, 0.42], "900 K": [-0.22, -0.13, 0.07, 0.4]}, "conductivity_mass_in_electron_masses": {"300 K": [0.37, 0.38, 0.42, 0.55], "600 K": [0.41, 0.41, 0.45, 0.56], "900 K": [0.45, 0.45, 0.47, 0.58]}, "seebeck_mass_in_electron_masses": {"300 K": [0.52, 0.53, 0.6, 1.1], "600 K": [0.6, 0.6, 0.68, 1.1], "900 K": [0.7, 0.71, 0.78, 1.1]}, "highest_power_factor_over_relaxation_time_1e10_W_per_m_K2_s": {"300 K": 6.2, "600 K": 22, "900 K": 42}, "doping_at_that_power_factor_per_cm3": {"300 K": 8e+20, "600 K": 9e+20, "900 K": 9e+20}, "seebeck_coefficient_at_that_power_factor_microvolt_per_K": {"300 K": 39, "600 K": 71, "900 K": 100}, "with_a_coefficient_of_at_least_100_microvolt_per_K": {"highest_power_factor_over_relaxation_time_1e10_W_per_m_K2_s": {"300 K": 4.5, "600 K": 19}, "doping_at_that_power_factor_per_cm3": {"300 K": 4e+19, "600 K": 3e+20}, "seebeck_coefficient_at_that_power_factor_microvolt_per_K": {"300 K": 123, "600 K": 100}}, "gap_of_these_bands_eV": 0.21}, "structure": {"cell": {"a": 6.16, "c": 12.425}, "sites": [["Ga", "8d", 0.2319, 0.25, 0.125], ["Sn", "4a", 0, 0, 0], ["Te", "4b", 0, 0, 0.5]], "relaxed_in": "r²SCAN+rVV10", "starting_structure": "a calculated one from the Alexandria database"}, "ground_state": {"method": "r²SCAN+rVV10", "program": "dft", "energy_above_hull_meV_per_atom": 41, "magnetic_order": "none"}, "notes_on_the_results": {"notes": ["The undoped crystal's own electrons and holes change the coefficient by 10 μV/K or more up to 10¹⁹ per cm³ at 600 K and up to 10¹⁹ at 900 K, and the second set's often at heavier doping and lower temperature too. Those values, of which some even have their sign reversed, hang on the gap, and on giving electrons and holes the same relaxation time. r²SCAN usually makes a gap too narrow. HSE06 gives these bands a gap of 0.56 eV.", "The bands have a gap of 0.21 eV, against a gap of 0.38 eV without spin–orbit coupling.", "Within 0.3 eV of their top, the valence bands have maxima at Γ (one valley, shared by 2 bands).", "The highest power factor is sought among the dopings of 10¹⁷ to 10²¹ per cm³ that give the coefficient the carriers' own sign, and leave the Fermi level within 0.5 eV of the gap. At 300 and 600 K its coefficient is under 100 μV/K in size, so the carriers' own conduction of heat would leave a poor thermoelectric.", "The remaining notes are on the crystal's structure and ground state.", "In r²SCAN+rVV10, a gap as narrow as this crystal's is often half the real one, or less."]}, "run_times": {"this_property": ["r²SCAN single point, 2 runs (8 atoms): 5 s (36 k-points) and 19 s (144 k-points) on 4 vCPUs.", "r²SCAN single point with band energies, 3 runs (8 atoms, 5×5×5 k-mesh): from 12 s (bands at 10 k-points) to 22 s (bands at 61 k-points) on 4 vCPUs, summing to 47 s.", "r²SCAN+SOC single point with band energies, 4 runs (8 atoms, 75 k-points): from 18 s (bands at 22 k-points) to 30 s (bands at 74 k-points) on 16 vCPUs (AMD EPYC), summing to 95 s.", "BoltzTraP2, band interpolation and Boltzmann transport (8 atoms, 14 bands, 148 irreducible k-points): 8 s on 4 vCPUs (AMD EPYC).", "BoltzTraP2, band interpolation and search for valleys (8 atoms, 14 bands, 148 irreducible k-points): 6 s on 4 vCPUs (AMD EPYC).", "Together these used 31 vCPU-minutes."]}}